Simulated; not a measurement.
{"series": "A free film of antipolar orthorhombic (Pbca) Hf0.5Zr0.5O2 with (100) faces, 6 layers of cations thick, at its crystal's own lattice, with n × (O added as a peroxide) on each face of the cell", "what_changes": "the number n", "about": "These values are gathered from the members' own records, and the series may have further members that aren't given here. A pair of members is compared in the methods that have both. The methods disagree on it if two put it in opposite orders, each by more than any stated margin, and it's otherwise too close to tell if one is within that margin. Signs are counted likewise. A percentage is null where the mean size is within the margin. Agreement between methods doesn't show that they're right.", "quantities": [{"quantity": "the mean surface energy of its two faces, against free O2 at 0 K, in J/m²", "methods_and_checks": ["Single points, in VASP unless another code is named, on r²SCAN+rVV10 structures that the learned potential PET-MAD searched, at 0 K with static nuclei. One-shot HSE06 is HSE06's energy and levels on r²SCAN+rVV10's orbitals, without self-consistency. It hasn't been checked against measurements. A search with twice the effort, from another seed, found a lower form, by over 0.02 J/m², in 3 of 34 films with an ending or moved ions that keep their phase. The largest gain was 0.09 J/m², or 8% of their mean surface energy. The records give the forms so found, but a film with no such start may have missed as much."], "members": [{"member": "n = 1", "note": "The bare film that its change counts from is only metastable, 0.36 J/m² over one that has left the phase, in r²SCAN+rVV10.", "r²SCAN+rVV10": 2.252, "r²SCAN": 2.037, "PBEsol": 1.889, "LDA": 2.036, "one-shot HSE06": 2.005, "HSE06": 2.0}, {"member": "n = 2", "note": "The bare film that its change counts from is only metastable, 0.36 J/m² over one that has left the phase, in r²SCAN+rVV10.", "r²SCAN+rVV10": 2.321, "r²SCAN": 2.183, "PBEsol": 1.876, "LDA": 1.772, "one-shot HSE06": 2.18, "HSE06": 2.166}], "agreement": {"margin": 0.02, "all methods": {"on_each_member's_sign": {"agree": 2, "disagree": 0}, "on_each_pair's_order": {"agree": 0, "disagree": 1}}, "r²SCAN against r²SCAN+rVV10": {"on_each_member's_sign": {"agree": 2, "disagree": 0}, "on_each_pair's_order": {"agree": 1, "disagree": 0}, "mean_difference": -0.177, "mean_absolute_difference_as_percent_of_the_mean_size": 7.7, "mean_absolute_difference_in_changes_between_members_as_percent_of_their_mean_size": 111.6}, "PBEsol against r²SCAN+rVV10": {"on_each_member's_sign": {"agree": 2, "disagree": 0}, "on_each_pair's_order": {"agree": 0, "disagree": 0, "too_close_to_tell": 1}, "mean_difference": -0.404, "mean_absolute_difference_as_percent_of_the_mean_size": 17.7, "mean_absolute_difference_in_changes_between_members_as_percent_of_their_mean_size": 118.8}, "LDA against r²SCAN+rVV10": {"on_each_member's_sign": {"agree": 2, "disagree": 0}, "on_each_pair's_order": {"agree": 0, "disagree": 1}, "mean_difference": -0.382, "mean_absolute_difference_as_percent_of_the_mean_size": 16.7, "mean_absolute_difference_in_changes_between_members_as_percent_of_their_mean_size": 482.6}, "one-shot HSE06 against r²SCAN+rVV10": {"on_each_member's_sign": {"agree": 2, "disagree": 0}, "on_each_pair's_order": {"agree": 1, "disagree": 0}, "mean_difference": -0.194, "mean_absolute_difference_as_percent_of_the_mean_size": 8.5, "mean_absolute_difference_in_changes_between_members_as_percent_of_their_mean_size": 153.6}, "HSE06 against r²SCAN+rVV10": {"on_each_member's_sign": {"agree": 2, "disagree": 0}, "on_each_pair's_order": {"agree": 1, "disagree": 0}, "mean_difference": -0.204, "mean_absolute_difference_as_percent_of_the_mean_size": 8.9, "mean_absolute_difference_in_changes_between_members_as_percent_of_their_mean_size": 140.6}}}, {"quantity": "the film's energy over the compound's usual crystal, against free O2 at 0 K, in meV per cation", "methods_and_checks": ["Single points, in VASP unless another code is named, on r²SCAN+rVV10 structures that the learned potential PET-MAD searched, at 0 K with static nuclei. One-shot HSE06 is HSE06's energy and levels on r²SCAN+rVV10's orbitals, without self-consistency. It hasn't been checked against measurements. A search with twice the effort, from another seed, found a lower form, by over 0.02 J/m², in 3 of 34 films with an ending or moved ions that keep their phase. The largest gain was 0.09 J/m², or 8% of their mean surface energy. The records give the forms so found, but a film with no such start may have missed as much."], "members": [{"member": "n = 1", "note": "The bare film that its change counts from is only metastable, 0.36 J/m² over one that has left the phase, in r²SCAN+rVV10.", "r²SCAN+rVV10": 642.9, "r²SCAN": 602.9, "PBEsol": 562.2, "LDA": 588.7, "one-shot HSE06": 608.1, "HSE06": 607.2}, {"member": "n = 2", "note": "The bare film that its change counts from is only metastable, 0.36 J/m² over one that has left the phase, in r²SCAN+rVV10.", "r²SCAN+rVV10": 662.1, "r²SCAN": 643.1, "PBEsol": 558.6, "LDA": 515.9, "one-shot HSE06": 656.2, "HSE06": 653.0}], "agreement": {"margin": 3.0, "all methods": {"on_each_member's_sign": {"agree": 2, "disagree": 0}, "on_each_pair's_order": {"agree": 0, "disagree": 1}}, "r²SCAN against r²SCAN+rVV10": {"on_each_member's_sign": {"agree": 2, "disagree": 0}, "on_each_pair's_order": {"agree": 1, "disagree": 0}, "mean_difference": -29.5, "mean_absolute_difference_as_percent_of_the_mean_size": 4.5, "mean_absolute_difference_in_changes_between_members_as_percent_of_their_mean_size": 109.4}, "PBEsol against r²SCAN+rVV10": {"on_each_member's_sign": {"agree": 2, "disagree": 0}, "on_each_pair's_order": {"agree": 0, "disagree": 1}, "mean_difference": -92.1, "mean_absolute_difference_as_percent_of_the_mean_size": 14.1, "mean_absolute_difference_in_changes_between_members_as_percent_of_their_mean_size": 118.8}, "LDA against r²SCAN+rVV10": {"on_each_member's_sign": {"agree": 2, "disagree": 0}, "on_each_pair's_order": {"agree": 0, "disagree": 1}, "mean_difference": -100.0, "mean_absolute_difference_as_percent_of_the_mean_size": 15.4, "mean_absolute_difference_in_changes_between_members_as_percent_of_their_mean_size": 479.2}, "one-shot HSE06 against r²SCAN+rVV10": {"on_each_member's_sign": {"agree": 2, "disagree": 0}, "on_each_pair's_order": {"agree": 1, "disagree": 0}, "mean_difference": -20.3, "mean_absolute_difference_as_percent_of_the_mean_size": 3.1, "mean_absolute_difference_in_changes_between_members_as_percent_of_their_mean_size": 150.5}, "HSE06 against r²SCAN+rVV10": {"on_each_member's_sign": {"agree": 2, "disagree": 0}, "on_each_pair's_order": {"agree": 1, "disagree": 0}, "mean_difference": -22.4, "mean_absolute_difference_as_percent_of_the_mean_size": 3.4, "mean_absolute_difference_in_changes_between_members_as_percent_of_their_mean_size": 138.5}}}, {"quantity": "the film's gap, in eV", "methods_and_checks": ["Single points, in VASP unless another code is named, on r²SCAN+rVV10 structures that the learned potential PET-MAD searched, at 0 K with static nuclei. One-shot HSE06 is HSE06's energy and levels on r²SCAN+rVV10's orbitals, without self-consistency. The crystals' ionisation energies in HSE06, one-shot or self-consistent, against 9 from photoemission on oxides and GaN: 7% off on average (our mark is 10%), and 3 are too large in size; the changes between them are 71% off (mark 50%), and 24 of 27 go the right way. This missed our marks. A search with twice the effort, from another seed, found a lower form, by over 0.02 J/m², in 3 of 34 films with an ending or moved ions that keep their phase. The largest gain was 0.09 J/m², or 8% of their mean surface energy. The records give the forms so found, but a film with no such start may have missed as much. One-shot gaps are wider than self-consistent ones by 10% in TiO2, 32% in CeO2, and within 5% of them in our other compounds that had both."], "members": [{"member": "n = 1", "note": "The bare film that its change counts from is only metastable, 0.36 J/m² over one that has left the phase, in r²SCAN+rVV10.", "r²SCAN+rVV10": 4.05, "one-shot HSE06": 5.44, "HSE06": 5.33}, {"member": "n = 2", "note": "The bare film that its change counts from is only metastable, 0.36 J/m² over one that has left the phase, in r²SCAN+rVV10.", "r²SCAN+rVV10": 3.13, "one-shot HSE06": 4.39, "HSE06": 4.18}], "agreement": {"margin": 0.05, "all methods": {"on_each_member's_sign": {"agree": 2, "disagree": 0}, "on_each_pair's_order": {"agree": 1, "disagree": 0}}, "one-shot HSE06 against r²SCAN+rVV10": {"on_each_member's_sign": {"agree": 2, "disagree": 0}, "on_each_pair's_order": {"agree": 1, "disagree": 0}, "mean_difference": 1.33, "mean_absolute_difference_as_percent_of_the_mean_size": 36.9, "mean_absolute_difference_in_changes_between_members_as_percent_of_their_mean_size": 14.1}, "HSE06 against r²SCAN+rVV10": {"on_each_member's_sign": {"agree": 2, "disagree": 0}, "on_each_pair's_order": {"agree": 1, "disagree": 0}, "mean_difference": 1.17, "mean_absolute_difference_as_percent_of_the_mean_size": 32.5, "mean_absolute_difference_in_changes_between_members_as_percent_of_their_mean_size": 25.0}}}, {"quantity": "the crystal's ionisation energy through the film's faces, as their mean, in eV", "methods_and_checks": ["Single points, in VASP unless another code is named, on r²SCAN+rVV10 structures that the learned potential PET-MAD searched, at 0 K with static nuclei. One-shot HSE06 is HSE06's energy and levels on r²SCAN+rVV10's orbitals, without self-consistency. The crystals' ionisation energies in HSE06, one-shot or self-consistent, against 9 from photoemission on oxides and GaN: 7% off on average (our mark is 10%), and 3 are too large in size; the changes between them are 71% off (mark 50%), and 24 of 27 go the right way. This missed our marks. A search with twice the effort, from another seed, found a lower form, by over 0.02 J/m², in 3 of 34 films with an ending or moved ions that keep their phase. The largest gain was 0.09 J/m², or 8% of their mean surface energy. The records give the forms so found, but a film with no such start may have missed as much. One-shot gaps are wider than self-consistent ones by 10% in TiO2, 32% in CeO2, and within 5% of them in our other compounds that had both."], "members": [{"member": "n = 1", "note": "The bare film that its change counts from is only metastable, 0.36 J/m² over one that has left the phase, in r²SCAN+rVV10.", "r²SCAN+rVV10": 7.83, "one-shot HSE06": 8.59, "HSE06": 8.6}, {"member": "n = 2", "note": "The bare film that its change counts from is only metastable, 0.36 J/m² over one that has left the phase, in r²SCAN+rVV10.", "r²SCAN+rVV10": 9.57, "one-shot HSE06": 10.33, "HSE06": 10.49}], "agreement": {"margin": 0.05, "all methods": {"on_each_member's_sign": {"agree": 2, "disagree": 0}, "on_each_pair's_order": {"agree": 1, "disagree": 0}}, "one-shot HSE06 against r²SCAN+rVV10": {"on_each_member's_sign": {"agree": 2, "disagree": 0}, "on_each_pair's_order": {"agree": 1, "disagree": 0}, "mean_difference": 0.76, "mean_absolute_difference_as_percent_of_the_mean_size": 8.7, "mean_absolute_difference_in_changes_between_members_as_percent_of_their_mean_size": 0.0}, "HSE06 against r²SCAN+rVV10": {"on_each_member's_sign": {"agree": 2, "disagree": 0}, "on_each_pair's_order": {"agree": 1, "disagree": 0}, "mean_difference": 0.845, "mean_absolute_difference_as_percent_of_the_mean_size": 9.7, "mean_absolute_difference_in_changes_between_members_as_percent_of_their_mean_size": 8.6}}}, {"quantity": "the energy of the change from the bare film, against free O2 at 0 K, in eV for each (O added as a peroxide)", "methods_and_checks": ["Single points, in VASP unless another code is named, on r²SCAN+rVV10 structures that the learned potential PET-MAD searched, at 0 K with static nuclei. One-shot HSE06 is HSE06's energy and levels on r²SCAN+rVV10's orbitals, without self-consistency. It hasn't been checked against measurements. A search with twice the effort, from another seed, found a lower form, by over 0.02 J/m², in 3 of 34 films with an ending or moved ions that keep their phase. The largest gain was 0.09 J/m², or 8% of their mean surface energy. The records give the forms so found, but a film with no such start may have missed as much."], "members": [{"member": "n = 1", "note": "The bare film that its change counts from is only metastable, 0.36 J/m² over one that has left the phase, in r²SCAN+rVV10.", "r²SCAN+rVV10": 0.029, "r²SCAN": 0.086, "PBEsol": 0.099, "LDA": -0.025, "one-shot HSE06": 0.26, "HSE06": 0.259}, {"member": "n = 2", "note": "The bare film that its change counts from is only metastable, 0.36 J/m² over one that has left the phase, in r²SCAN+rVV10.", "r²SCAN+rVV10": 0.072, "r²SCAN": 0.163, "PBEsol": 0.039, "LDA": -0.231, "one-shot HSE06": 0.275, "HSE06": 0.267}], "agreement": {"margin": 0.03, "all methods": {"on_each_member's_sign": {"agree": 0, "disagree": 1, "too_close_to_tell": 1}, "on_each_pair's_order": {"agree": 0, "disagree": 1}}, "r²SCAN against r²SCAN+rVV10": {"on_each_member's_sign": {"agree": 1, "disagree": 0, "too_close_to_tell": 1}, "on_each_pair's_order": {"agree": 1, "disagree": 0}, "mean_difference": 0.074, "mean_absolute_difference_as_percent_of_the_mean_size": 146.5, "mean_absolute_difference_in_changes_between_members_as_percent_of_their_mean_size": 79.1}, "PBEsol against r²SCAN+rVV10": {"on_each_member's_sign": {"agree": 1, "disagree": 0, "too_close_to_tell": 1}, "on_each_pair's_order": {"agree": 0, "disagree": 1}, "mean_difference": 0.0185, "mean_absolute_difference_as_percent_of_the_mean_size": 102.0, "mean_absolute_difference_in_changes_between_members_as_percent_of_their_mean_size": 239.5}, "LDA against r²SCAN+rVV10": {"on_each_member's_sign": {"agree": 0, "disagree": 1, "too_close_to_tell": 1}, "on_each_pair's_order": {"agree": 0, "disagree": 1}, "mean_difference": -0.178, "mean_absolute_difference_as_percent_of_the_mean_size": 353.5, "mean_absolute_difference_in_changes_between_members_as_percent_of_their_mean_size": 579.1}, "one-shot HSE06 against r²SCAN+rVV10": {"on_each_member's_sign": {"agree": 1, "disagree": 0, "too_close_to_tell": 1}, "on_each_pair's_order": {"agree": 0, "disagree": 0, "too_close_to_tell": 1}, "mean_difference": 0.217, "mean_absolute_difference_as_percent_of_the_mean_size": 429.7, "mean_absolute_difference_in_changes_between_members_as_percent_of_their_mean_size": 65.1}, "HSE06 against r²SCAN+rVV10": {"on_each_member's_sign": {"agree": 1, "disagree": 0, "too_close_to_tell": 1}, "on_each_pair's_order": {"agree": 0, "disagree": 0, "too_close_to_tell": 1}, "mean_difference": 0.213, "mean_absolute_difference_as_percent_of_the_mean_size": 420.8, "mean_absolute_difference_in_changes_between_members_as_percent_of_their_mean_size": 81.4}}}, {"quantity": "the mean surface stress, in N/m", "methods_and_checks": ["Single points, in VASP unless another code is named, on r²SCAN+rVV10 structures that the learned potential PET-MAD searched, at 0 K with static nuclei. One-shot HSE06 is HSE06's energy and levels on r²SCAN+rVV10's orbitals, without self-consistency. It hasn't been checked against measurements. A search with twice the effort, from another seed, found a lower form, by over 0.02 J/m², in 3 of 34 films with an ending or moved ions that keep their phase. The largest gain was 0.09 J/m², or 8% of their mean surface energy. The records give the forms so found, but a film with no such start may have missed as much."], "members": [{"member": "n = 1", "note": "The bare film that its change counts from is only metastable, 0.36 J/m² over one that has left the phase, in r²SCAN+rVV10.", "r²SCAN+rVV10": 3.91}, {"member": "n = 2", "note": "The bare film that its change counts from is only metastable, 0.36 J/m² over one that has left the phase, in r²SCAN+rVV10.", "r²SCAN+rVV10": -1.01}]}]}